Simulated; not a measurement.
{"material": "amorphous Al₈₀B₂₀ oxide", "nominal_atomic_percent": {"Al": 32.0, "B": 8.0, "O": 60.0}, "how_its_cells_were_made": "The learned potential PET-MAD-S 1.6 cooled 6 melts of about 100 atoms (starting temperature 3400 to 4000 K) at 93 to 110 K/ps, with its pressure corrected to DFT's, to 45% of their starting temperature, and then to 300 K in a few ps. VASP, in r²SCAN+rVV10 without spin, then relaxed each glass's atoms and volume at 0 K. Springs kept the hot anions from pairing. So fast a quench leaves more disorder than a real glass has, and the composition may really crystallise or unmix.", "cell": "Number 5 of 6. One cell's values scatter about the glass's.", "atoms_in_the_cell": {"Al": 32, "B": 8, "O": 60}, "structure": {"method": "A learned potential's quench, last relaxed in r²SCAN+rVV10 by our DFT code.", "cubic_cell_side_angstrom": 9.99, "positions_angstrom": {"Al": [[4.48, 7.97, 5.92], [5.89, 7.88, 8.55], [9.02, 0.37, 0.43], [6.0, 0.72, 9.58], [4.97, 2.72, 7.92], [3.28, 7.34, 9.01], [5.28, 2.09, 4.78], [9.71, 0.98, 5.61], [0.22, 7.09, 1.14], [0.94, 2.33, 0.34], [5.42, 9.58, 4.11], [6.97, 0.3, 2.26], [4.48, 4.88, 5.81], [2.43, 8.32, 3.18], [6.2, 4.02, 3.0], [2.24, 9.9, 0.53], [8.43, 7.52, 8.68], [4.74, 6.79, 3.27], [0.57, 3.09, 3.65], [0.83, 8.47, 8.54], [7.22, 5.07, 6.97], [3.8, 3.08, 1.05], [0.2, 0.05, 2.99], [8.41, 8.06, 3.28], [9.9, 7.91, 5.56], [6.72, 6.6, 1.28], [8.86, 2.34, 7.77], [3.09, 0.73, 7.66], [9.72, 4.76, 8.93], [1.63, 3.47, 7.27], [6.89, 3.25, 0.39], [6.65, 0.35, 6.77]], "B": [[2.03, 9.17, 5.86], [1.86, 5.85, 7.15], [8.91, 3.68, 1.66], [4.62, 8.74, 1.09], [2.69, 1.27, 3.93], [2.4, 5.51, 2.09], [8.92, 5.31, 4.73], [4.84, 4.95, 9.7]], "O": [[6.56, 2.37, 8.85], [4.44, 8.55, 9.64], [7.21, 6.74, 7.57], [3.33, 9.13, 1.71], [8.4, 4.07, 7.89], [8.62, 9.65, 2.14], [5.64, 1.77, 6.43], [1.94, 0.15, 3.62], [1.76, 7.96, 0.04], [2.21, 2.53, 3.97], [3.13, 4.37, 1.96], [2.96, 6.54, 2.89], [7.8, 4.83, 5.32], [1.18, 5.68, 1.55], [6.64, 9.55, 8.33], [6.16, 5.02, 0.16], [8.46, 6.91, 1.91], [1.91, 9.98, 8.73], [9.72, 1.58, 3.95], [3.09, 2.44, 7.16], [9.0, 6.75, 4.6], [3.28, 9.36, 6.39], [4.01, 1.02, 4.24], [4.1, 8.4, 4.06], [6.1, 5.72, 2.78], [2.66, 1.8, 0.68], [6.39, 1.15, 3.75], [5.5, 2.99, 1.68], [0.28, 2.48, 6.62], [5.12, 3.77, 4.45], [9.59, 6.4, 9.48], [0.67, 0.62, 1.23], [4.55, 7.37, 7.56], [5.86, 9.14, 5.78], [8.6, 4.03, 0.38], [9.33, 8.89, 9.53], [4.49, 1.06, 8.67], [1.11, 0.08, 6.25], [1.14, 3.62, 9.08], [4.81, 6.39, 5.08], [2.03, 7.09, 7.71], [7.03, 7.57, 9.84], [1.69, 8.02, 5.15], [9.52, 1.67, 9.27], [2.83, 5.0, 6.57], [9.27, 9.24, 4.57], [0.71, 8.25, 2.53], [5.15, 7.55, 1.68], [5.55, 9.91, 1.17], [4.34, 3.67, 9.41], [9.98, 4.58, 4.3], [7.87, 3.62, 2.53], [3.96, 5.93, 9.68], [5.55, 4.35, 7.1], [6.72, 8.68, 3.31], [0.69, 5.16, 7.27], [9.61, 8.0, 7.27], [0.19, 3.16, 1.87], [7.46, 1.32, 0.81], [8.26, 1.04, 6.66]]}}, "density": {"method": "The volume that VASP's r²SCAN+rVV10 gave after the learned potential's quench.", "known_error": "It was 4% from the measured density (root mean square) in 45 oxide glasses and dense films.", "g_per_cm3": 3.18}, "thermal_conductivity": {"method": "Calculated by the harmonic theory of Allen and Feldman, in r²SCAN+rVV10 without spin, by our plane-wave PAW DFT code. That relaxed the cell's atoms again at its volume, to 0.003 eV/Å, and found its force constants by perturbation theory, at 500 eV and Γ. They were interpolated to 4×4×4 wavevectors, with the long-ranged forces of the Born charges. A mode's diffusivity sums its couplings to the others by the heat flux, and we gave that sum's delta function a Gaussian's standard deviation of 1.6 meV, which is four spacings of the lower half of the modes. The modes have Bose–Einstein statistics, and the structure is frozen at every temperature. Anharmonicity, the long free paths of sound waves, any electrons' heat and a film's interfaces are left out.", "known_error": "It usually reads low, and it failed its check on films. For about 55 bulk oxide glasses at room temperature, it gave a median 0.8 of the measured value, and 0.65 to 1.1 for eight in ten. About a quarter of those were measured as diffusivities, which we multiplied by our own heat capacities. For 19 oxide and nitride films the median was 0.8 too, but that range was 0.5 to 1.6, and it predicted the changes between one laboratory's films no better than assuming none. In–Zn and In–Ga–Zn oxides read 0.45 to 0.75, and no oxide of Hf or Zr could be checked. Other temperatures are nearly unchecked, and the cold values can be much lower still, as Si₃N₄'s was at 100 K.", "cautions": ["Some of these results are doubtful; see the notes after them."], "at_300_k_w_per_m_k": 1.42, "along_x_y_and_z_at_300_k_w_per_m_k": [1.49, 1.38, 1.38], "by_temperature_w_per_m_k": {"100 K": 0.522, "150 K": 0.841, "200 K": 1.09, "250 K": 1.28, "300 K": 1.42, "400 K": 1.6, "500 K": 1.7, "600 K": 1.76}, "notes_on_the_results": {"cautions": ["In this cell, halving or doubling the Gaussian changes the value at 100 K by 11%."]}}, "dielectric_response": {"method": "Perturbation theory in r²SCAN+rVV10 by our DFT code, on a shifted 2×2×2 mesh, with the ions' part from the harmonic modes at Γ. One soft mode can dominate that part in a cell.", "known_error": "These weren't themselves checked against measurements. In 356 oxide cells both constants were a median 2% above those of a method in VASP, whose static constant erred by about 25% against measured oxides. That one was 1.6 to 1.8 times too high for five of nine films with much La or Zr, and only 0.4 to 0.6 of the four highest measured constants, those of Nb₂O₅, SrTa₂O₆, LaLuO₃ and a bismuth borate.", "electronic_dielectric_constant": 2.83, "static_dielectric_constant": 8.25, "mean_born_charges_e": {"Al": 2.85, "B": 2.2, "O": -1.81}}, "run_times": ["r²SCAN+rVV10 relaxation, perturbation theory with a field and Allen–Feldman sums in our DFT code (100 atoms): 305 s on 16 vCPUs (AMD EPYC)."]}